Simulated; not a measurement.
{"formula": "LaAlO3", "space_group": "R-3c", "property": "the elastic constants, and the bulk, shear and Young's moduli", "method": {"name": "small strains, starting from the crystal as relaxed in BLYP", "program": "our DFT code", "run_in": "BLYP", "as_run": ["Our DFT code strained the relaxed crystal, in BLYP."], "in_general": "The cell is strained slightly along each independent direction, its atoms are relaxed, and the elastic constants are read from the stresses, in the ground state's own method and magnetic order. The moduli are Hill's means for a dense polycrystal at 0 K. They say how a perfect crystal gives at first, and nothing of when it yields or breaks. Our DFT code, VASP or ABINIT gives the forces and stresses, and our own scripts fit the constants to them. Outside our DFT code they also relax the atoms, and they correct VASP's stress for its cutoff."}, "notes": ["Our DFT code strained the relaxed crystal, in BLYP."], "structure": {"cell": {"a": 5.468, "c": 13.325}, "sites": [["La", "6a", 0, 0, 0.25], ["Al", "6b", 0, 0, 0], ["O", "18e", 0.4597, 0, 0.25]], "relaxed_in": "BLYP", "starting_structure": "a measured one from the Crystallography Open Database"}, "values": {"bulk_modulus_in_GPa": 171, "shear_modulus_in_GPa": 98, "Young's_modulus_in_GPa": 248}, "notes_on_the_results": {"notes": ["Elastic constants in GPa (atoms relaxed under strains of about 1%, x along a and y in the plane of a and b): C₁₁ = 315, C₁₂ = 110, C₁₃ = 86.4, C₃₃ = 340, C₄₄ = 102, C₁₄ = 44.0.", "A polycrystal, by Hill's mean: bulk modulus 171 GPa, shear modulus 98.4 GPa, Young's modulus 248 GPa, Poisson's ratio 0.26."]}, "run_times": {"this_calculation": ["Our DFT code, BLYP relaxation in a fixed cell for the elastic constants, 5 runs (10 atoms, 196 k-points): from 4 s (1 step) to 21 s (12 steps) on 4 vCPUs (AMD EPYC), summing to 61 s."]}}